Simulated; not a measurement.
{"formula": "Nd4Bi3", "space_group": "I-43d", "property": "relaxed structure and formation energy", "method": {"name": "r²SCAN+rVV10", "program": "our DFT code", "known_error": "On compounds with a large volume per atom in our tests, it missed measured formation enthalpies by 0.06 eV per atom and volumes by 1.7% on average. Its competing phases and elements may have used one too. Put on one zero, their energies agreed within 0.13 meV per atom in nine of ten, but about one magnetic run in fifty ended in another state."}, "notes": ["A learned potential took the relaxation's first steps, and DFT finished it. No distortion of lower symmetry was looked for, except any that an order of spins or orbitals brings, so the crystal may be unstable against one.", "The hull is built from a list of measured and predicted phases of these elements, in the same method. Most of those were relaxed by a learned potential and then loosely by DFT, which in a few left the potential's cell as it was.", "The states at the Fermi level are averaged over about 0.1 eV.", "The formation energy is relative to double hcp Nd and rhombohedral Bi.", "Our list of phases has no other structure of this formula, so none was compared.", "Nd is calculated as trivalent, with its 4f electrons held in the core, so their moment and levels are left out. Its PAW file is pslibrary's, regenerated with an added f projector that was set by agreement with VASP.", "Holding 4f in the core leaves false steps in formation energy from one lanthanide to the next. The energy above the hull mostly cancels these steps. A frozen 4f shell overstates the lanthanides' contraction. In our r²SCAN tests against measured cells, insulators' volumes were typically 2% too large with Pr or Nd and 1 to 2% too small with Dy to Tm, against 0.5% too large with Y, La or Lu.", "Its values with spin–orbit coupling are our DFT code's without it, plus the changes that VASP finds in r²SCAN, since our DFT code can't add it with our PAW files that hold 4f electrons in the core."], "caution": "Some of these results are doubtful; see the notes after them.", "structure": {"cell": {"a": 9.638}, "sites": [["Nd", "16c", 0.0712, 0.0712, 0.0712], ["Bi", "12a", 0.375, 0, 0.25]], "relaxed_in": "r²SCAN+rVV10", "before_relaxation": {"source": "a calculated one from the Materials Project", "space_group": "I-43d", "cell": {"a": 9.679}, "sites": [["Nd", "16c", 0.071, 0.071, 0.071], ["Bi", "12a", 0.375, 0, 0.25]]}}, "values": {"formation_energy_eV_per_atom": -1.049, "energy_above_hull_meV_per_atom": 26, "band_gap_eV": 0.0, "states_at_fermi_level_per_eV_per_atom": 0.8, "unenhanced_sommerfeld_coefficient_mJ_per_K2_per_mol_of_atoms": 1.88, "density_g_per_cm3": 8.93, "volume_Å3_per_atom": 31.98, "magnetic_order_without_4f_moments": "ferromagnetic", "kind_of_order_is_decided_in_this_method": true, "net_moment_without_4f_moments_μB_per_formula_unit": 2.42, "formation_energy_with_spin_orbit_eV_per_atom": -1.024, "band_gap_with_spin_orbit_eV": 0.0, "states_at_fermi_level_with_spin_orbit_per_eV_per_atom": 0.83, "dimensions_of_bonding": 3, "is_polar": false, "nearest_neighbours_Å": {"Nd–Bi": 3.21}, "neighbours": {"Nd": "6 Bi (3 at 3.21 and 3 at 3.47 Å) and 3 Nd at 3.71 Å", "Bi": "8 Nd (4 at 3.21 and 4 at 3.47 Å)"}, "lowest_mixture_of_other_formulas": [{"formula": "Nd5Bi3", "space_group": "P6_3/mcm", "share_of_atoms": 0.571, "formation_energy_eV_per_atom": -0.972, "structure_is_from": "the Materials Project"}, {"formula": "NdBi", "space_group": "Fm-3m", "share_of_atoms": 0.429, "formation_energy_eV_per_atom": -1.213, "structure_is_from": "the Materials Project"}], "energy_above_that_mixture_meV_per_atom": 26}, "notes_on_the_results": {"notes": ["The values with spin–orbit coupling rest on a further run, with no atom moved and the spins started along c. All the others leave it out. In our tests on four compounds of Pb, formation energies lay 0.12 eV per atom below measured enthalpies on average without the coupling, and 0.03 below with it. The coupling's change in the states at the Fermi level is from a coarse mesh of k-points, which in our tests left it up to 0.06 per eV per atom off.", "Its only moments lie outside the 4f shells of Nd. The real crystal's order would be set by the 4f moments, which are left out.", "The relaxed crystal is itself among the listed phases, one from the Materials Project, and the Materials Project or the COD lists a sample in its space group.", "DFT often gives a metal weak moments, outside its 4f shells, that the real one lacks, so this one's may not be real."]}, "run_times": {"relaxation_and_ground_state": ["Our DFT code, r²SCAN+rVV10 single point, 4 runs (14 atoms): from 16 s (5×5×5 k-mesh, light settings) to 84 s (108 k-points, spin-polarised, light settings) on 4 vCPUs (AMD EPYC), summing to 2.4 min.", "Our DFT code, r²SCAN+rVV10 single point, 7 runs (spin-polarised): from 18 s (28 atoms, 54 k-points, light settings) to 85 s (14 atoms, 5×5×5 k-mesh, light settings) on 16 vCPUs (AMD EPYC), summing to 5.0 min.", "Our DFT code, r²SCAN+rVV10 relaxation, 2 runs (14 atoms, 5×5×5 k-mesh): 11 s (3 steps) and 23 s (spin-polarised, 4 steps) on 16 vCPUs (AMD EPYC).", "Our DFT code, r²SCAN+rVV10 single point with band energies, 3 runs (14 atoms, 6×6×6 k-mesh, spin-polarised): from 40 s (bands at 2 k-points) to 48 s (bands at 29 k-points) on 16 vCPUs (AMD EPYC), summing to 2.2 min."]}}